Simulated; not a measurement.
{"formula": "Cu2CrTi3(PO4)6", "space_group": "R3", "property": "magnetic moments under pressure", "method": {"name": "r²SCAN+U (U = 1 eV on Cr and 1.4 eV on Ti), from cells of slightly less and more volume with the shape and atoms relaxed, at 0 K", "program": "dft", "known_error": "In our tests of r²SCAN on three strongly magnetic metals, the net moment's fall with pressure was within 12% of the measured one in two of them, but three times too small in YFe₂, and in 29 crystals whose d ln m/d ln V was 1 or more, another meta-GGA found no magnetic order in half, and typically differed by a factor of two in the rest."}, "notes": ["The remaining notes are on the crystal's structure and ground state.", "r²SCAN binds monovalent Cu in oxides too weakly against divalent Cu and the metal, by about 0.1 eV for each Cu atom in our test against measurement. So it makes Cu₂O unstable against CuO and Cu, though the real one is stable.", "r²SCAN+U can choose the wrong magnetic order, or give one to a crystal that really has none."], "caution": "Some of these results are doubtful; see the notes after them.", "values": {"log_moment_slope_with_log_volume": null, "hydrostatic_bulk_modulus_GPa": null}, "structure": {"cell": {"a": 8.537, "c": 20.772}, "sites": [["Cu", "3a", 0, 0, -0.0003], ["Cu", "3a", 0, 0, 0.4999], ["Cr", "3a", 0, 0, 0.6393], ["Ti", "3a", 0, 0, 0.1419], ["Ti", "3a", 0, 0, 0.3572], ["Ti", "3a", 0, 0, 0.856], ["P", "9b", 0.0008, 0.2935, 0.2494], ["P", "9b", 0.0003, 0.7101, 0.7477], ["O", "9b", 0.0008, 0.19, 0.3096], ["O", "9b", 0.002, 0.813, 0.8087], ["O", "9b", 0.0062, 0.8092, 0.6873], ["O", "9b", 0.0207, 0.1851, 0.9208], ["O", "9b", 0.0261, 0.8381, 0.4203], ["O", "9b", 0.1481, 0.4749, 0.8563], ["O", "9b", 0.165, 0.681, 0.7461], ["O", "9b", 0.1703, 0.4794, 0.2429]], "relaxed_in": "r²SCAN+U (U = 1 eV on Cr and 1.4 eV on Ti)", "starting_structure": "a calculated one from the Alexandria database"}, "ground_state": {"method": "r²SCAN+U", "program": "dft", "energy_above_hull_meV_per_atom": 13, "magnetic_order": "ferrimagnetic", "kind_of_order_is_decided_in_this_method": false}, "notes_on_the_results": {"notes": ["Under pressure the cell has a strain that costs next to nothing, so no slope is given.", "Its elastic constants didn't settle whether the structure is mechanically stable, and these results are for it with its symmetry kept.", "The remaining notes are on the crystal's structure and ground state.", "The magnetic order is undecided, since the lowest states are too close to rank with confidence.", "A distortion to a lower symmetry strains the crystal by up to 1.4% and shifts atoms by up to 0.09 Å, which is averaged out in the structure that is given.", "The ground state's Fermi level lies less than 0.1 eV above a gap of about 0.4 eV, with 1 electron between them for every 36 atoms, and less than 0.1 eV below a gap of about 1.3 eV, with 1 hole between them for every 36 atoms.", "The crystal comes out as a metal with its U, which suits insulators: a U favours moments, and an order of charges or orbitals that would open a gap can be missed."]}, "run_times": {"this_property": ["r²SCAN+U relaxation in a fixed cell, 7 runs (36 atoms, 6×6×6 k-mesh, spin-polarised): from 6.6 min (8 steps) to 42 min (26 steps) on 16 vCPUs, summing to 2.0 h."]}}